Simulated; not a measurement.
{"formula": "Sr2Zn2O2TeSe", "space_group": "P3m1", "property": "infrared spectrum", "method": {"name": "r²SCAN, from the harmonic vibrations at Γ and the Born charges", "program": "dft", "known_error": "In our tests of r²SCAN on 200 measured infrared and Raman lines of 41 crystals, half of the frequencies were within 1.6% and nine in ten within 7%, soft ones worst, but no intensity was compared with a measurement."}, "notes": ["By symmetry, the optical modes are 7A1 + 7E, seen in both Raman and infrared spectra.", "Only a few kinds of bond are examined in naming a mode's motion, so it may also stretch others.", "The lines are at their harmonic, transverse frequencies. Stability away from Γ wasn't calculated. Intensities are areas, averaged over directions and for a mole of the formula as it's written. A relative one has the largest as 100. Brackets give the direction of the field that is absorbed. Only the main shares of the kinetic energy are given.", "The values leave out spin–orbit coupling.", "The remaining notes are on the crystal's structure and ground state.", "The gap of an oxide of Zn, Cd, In or tetravalent Sn in r²SCAN is often half the real one.", "With spin–orbit coupling a gap in r²SCAN is usually too narrow, so it needn't be nearer the real one than the gap without."], "values": {"infrared_active_lines": 14, "strongest_line_cm-1": 309, "its_intensity_km_per_mol": 1348, "total_intensity_km_per_mol": 3255, "highest_polar_longitudinal_frequency_cm-1": 594, "lines": [{"frequency_cm-1": 48, "symmetry": "E (⊥ c)", "relative_intensity": 0, "raman_active": true, "kinetic_energy": "Zn 31%, Te 24%, Sr 23%"}, {"frequency_cm-1": 73, "symmetry": "E (⊥ c)", "relative_intensity": 0, "raman_active": true, "kinetic_energy": "Sr 68%"}, {"frequency_cm-1": 87, "symmetry": "A1 (∥ c)", "relative_intensity": 0, "raman_active": true, "kinetic_energy": "Zn 34%, Te 28%, Sr 17%"}, {"frequency_cm-1": 89, "symmetry": "E (⊥ c)", "relative_intensity": 2, "raman_active": true, "kinetic_energy": "Sr 55%, Zn 18%, Se 17%"}, {"frequency_cm-1": 120, "symmetry": "A1 (∥ c)", "relative_intensity": 9, "raman_active": true, "kinetic_energy": "Sr 64%, Te 31%"}, {"frequency_cm-1": 129, "symmetry": "A1 (∥ c)", "relative_intensity": 8, "raman_active": true, "kinetic_energy": "Sr 54%, Se 44%"}, {"frequency_cm-1": 154, "symmetry": "E (⊥ c)", "relative_intensity": 26, "raman_active": true, "kinetic_energy": "Zn 53%, Se 47%", "motion": "stretches Zn–Se"}, {"frequency_cm-1": 162, "symmetry": "E (⊥ c)", "relative_intensity": 15, "raman_active": true, "kinetic_energy": "Zn 68%, Te 32%", "motion": "stretches Zn–Te"}, {"frequency_cm-1": 190, "symmetry": "A1 (∥ c)", "relative_intensity": 0, "raman_active": true, "kinetic_energy": "Zn 62%", "motion": "shifts ZnO groups"}, {"frequency_cm-1": 198, "symmetry": "A1 (∥ c)", "relative_intensity": 0, "raman_active": true, "kinetic_energy": "Zn 52%, Sr 22%"}, {"frequency_cm-1": 309, "symmetry": "E (⊥ c)", "relative_intensity": 100, "raman_active": true, "kinetic_energy": "O 89%", "motion": "turns ZnO groups"}, {"frequency_cm-1": 311, "symmetry": "E (⊥ c)", "relative_intensity": 5, "raman_active": true, "kinetic_energy": "O 89%", "motion": "turns ZnO groups"}, {"frequency_cm-1": 529, "symmetry": "A1 (∥ c)", "relative_intensity": 76, "raman_active": true, "kinetic_energy": "O 86%", "motion": "stretches Zn–O"}, {"frequency_cm-1": 593, "symmetry": "A1 (∥ c)", "relative_intensity": 0, "raman_active": true, "kinetic_energy": "O 87%", "motion": "stretches Zn–O"}]}, "structure": {"cell": {"a": 4.108, "c": 12.067}, "sites": [["Sr", "1a", 0, 0, 0], ["Sr", "1b", "1/3", "2/3", 0.4803], ["Zn", "1c", "2/3", "1/3", 0.2718], ["Zn", "1c", "2/3", "1/3", 0.7916], ["O", "1c", "2/3", "1/3", 0.4283], ["O", "1c", "2/3", "1/3", 0.9483], ["Te", "1a", 0, 0, 0.6977], ["Se", "1b", "1/3", "2/3", 0.198]], "relaxed_in": "r²SCAN", "starting_structure": "a calculated one from the Open Quantum Materials Database"}, "ground_state": {"method": "r²SCAN", "program": "dft", "energy_above_hull_meV_per_atom": 13, "magnetic_order": "none"}, "notes_on_the_results": {"notes": ["The Born charges, as means over directions and each element's atoms, are 2.52 for Sr, 2.00 for Zn, −2.43 for O, −1.99 for Te and −2.19 for Se. A line's dipole needn't follow from the mean Born charges, since their principal values run from 1.56 to 2.26 for Zn, from −2.28 to −1.42 for Te and from −2.49 to −1.58 for Se."]}, "run_times": {"this_property": ["r²SCAN DFPT Γ-point phonons, permittivity and Born charges with their ground state (8 atoms, 144 k-points, further k-points of its own for the field's response): 34 s on 16 vCPUs (AMD EPYC)."]}}